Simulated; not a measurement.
{"formula": "BaSrCeZrO6", "space_group": "P-1", "property": "relaxed structure and formation energy", "method": {"name": "r²SCAN", "program": "dft", "known_error": "On oxides and halides in our tests, it missed measured formation enthalpies by 0.07 eV per atom and volumes by 1% on average. Its competing phases and elements may have used any of our builds. Put on one zero, their energies agreed within 0.13 meV per atom in nine of ten, but about one magnetic run in fifty ended in another state."}, "notes": ["A learned potential took the relaxation's first steps, and DFT finished it. No distortion of lower symmetry was looked for, except any that an order of spins or orbitals brings, so the crystal may be unstable against one.", "The hull is built from a list of measured and predicted phases of these elements, in the same method. Most of those were relaxed by a learned potential and then loosely by DFT, which in a few left the potential's cell as it was.", "In our tests the cohesive energies of 22 transition metals missed by 0.4 eV per atom on average, and a compound carries its elements' errors in proportion.", "A label such as Ce1 counts that element's sites, in the structure's order.", "The relaxed crystal is itself among the listed phases, one from the Materials Project.", "The gap in r²SCAN is typically 20 to 30% too narrow, by our tests."], "structure": {"cell": {"a": 6.021, "b": 6.04, "c": 8.517, "alpha": 90.22, "beta": 90.17, "gamma": 89.8}, "sites": [["Ba", "2i", 0.0056, 0.5212, 0.75], ["Sr", "2i", 0.4943, 0.0296, 0.7511], ["Ce", "1a", 0, 0, 0], ["Ce", "1h", 0.5, 0.5, 0.5], ["Zr", "1b", 0, 0, 0.5], ["Zr", "1e", 0.5, 0.5, 0], ["O", "2i", 0.0827, -0.0045, 0.2584], ["O", "2i", 0.2112, 0.2734, 0.5309], ["O", "2i", 0.2254, 0.2902, 0.9713], ["O", "2i", 0.2758, 0.7929, 0.5489], ["O", "2i", 0.2972, 0.7804, 0.9526], ["O", "2i", 0.436, 0.5412, 0.2415]], "relaxed_in": "r²SCAN", "before_relaxation": {"source": "a calculated one from the Materials Project", "space_group": "P-1", "cell": {"a": 6.068, "b": 6.093, "c": 8.583, "alpha": 90.17, "beta": 90.15, "gamma": 90.23}, "sites": [["Ba", "2i", 0.0057, 0.524, 0.7499], ["Sr", "2i", 0.4944, 0.031, 0.7513], ["Ce", "1a", 0, 0, 0], ["Ce", "1h", 0.5, 0.5, 0.5], ["Zr", "1b", 0, 0, 0.5], ["Zr", "1e", 0.5, 0.5, 0], ["O", "2i", 0.0867, 0.0067, 0.2578], ["O", "2i", 0.2098, 0.2758, 0.5361], ["O", "2i", 0.225, 0.2886, 0.9657], ["O", "2i", 0.2788, 0.7941, 0.5465], ["O", "2i", 0.2966, 0.7815, 0.9553], ["O", "2i", 0.4334, 0.5352, 0.2425]]}}, "values": {"formation_energy_eV_per_atom": -3.486, "energy_above_hull_meV_per_atom": 37, "cohesive_energy_eV_per_atom": 6.54, "band_gap_eV": 2.63, "gap_is_direct": true, "least_direct_gap_eV": 2.63, "density_g_per_cm3": 5.92, "volume_Å3_per_atom": 15.49, "magnetic_order": "none", "dimensions_of_bonding": 3, "is_polar": false, "nearest_neighbours_Å": {"Zr–O": 2.1, "Ce–O": 2.23, "Sr–O": 2.55, "Ba–O": 2.69}, "neighbours": {"Ba": "9 O at 2.69 to 3.17 Å [1 more O at 3.38 Å]", "Sr": "8 O at 2.55 to 3.11 Å [4 more O at 3.47 to 3.50 Å]", "Ce1 and Ce2": "6 O at 2.23 to 2.26 Å [CeO₆ octahedron, angles 87 to 93°]", "Zr1 and Zr2": "6 O at 2.10 to 2.12 Å [ZrO₆ octahedron]", "O1": "1 Zr at 2.12 Å, 1 Ce at 2.26 Å, 1 Sr at 2.55 Å and 2 Ba at 2.97 and 3.17 Å", "O2 and O3": "1 Zr at 2.10 Å, 1 Ce at 2.23 to 2.24 Å, 2 Ba at 2.69 to 2.99 Å and 1 Sr at 2.93 Å", "O4 and O5": "1 Zr at 2.12 Å, 1 Ce at 2.26 Å, 2 Sr (1 at 2.58 to 2.59 and 1 at 3.04 to 3.11 Å) and 1 Ba at 2.89 to 2.91 Å", "O6": "1 Zr at 2.11 Å, 1 Ce at 2.25 Å, 1 Sr at 2.63 Å and 1 Ba at 2.69 Å"}, "shortest_distances_of_other_pairs_Å": {"Sr–Zr": 3.54, "Sr–Ce": 3.56, "Ba–Ce": 3.58, "Ba–Zr": 3.6}, "lowest_mixture_of_other_formulas": [{"formula": "BaZrO3", "space_group": "Pm-3m", "share_of_atoms": 0.5, "formation_energy_eV_per_atom": -3.596, "structure_is_from": "the Materials Project"}, {"formula": "Sr2CeO4", "space_group": "Pbam", "share_of_atoms": 0.35, "formation_energy_eV_per_atom": -3.335, "structure_is_from": "the Materials Project"}, {"formula": "CeO2", "space_group": "Fm-3m", "share_of_atoms": 0.15, "formation_energy_eV_per_atom": -3.718, "structure_is_from": "the Materials Project"}], "energy_above_that_mixture_meV_per_atom": 37}, "notes_on_the_results": {"notes": ["Through its 9 O, Ba shares faces with 1 Ce and 1 Zr, edges with 2 Ba, 3 Sr, 3 Ce and 3 Zr, and corners with 2 Ba and 5 Sr. Through its 8 O, Sr shares faces with 1 Ce and 1 Zr, edges with 3 Ba, 2 Sr, 2 Ce and 2 Zr, and corners with 5 Ba, 1 Ce and 1 Zr. Through its 6 O, Ce1 shares faces with 2 Ba, edges with 2 Ba and 4 Sr, and corners with 6 Zr. Through its 6 O, Ce2 shares faces with 2 Sr, edges with 4 Ba, and corners with 2 Sr and 6 Zr. Through its 6 O, Zr1 shares faces with 2 Ba, edges with 2 Ba and 4 Sr, and corners with 6 Ce. Through its 6 O, Zr2 shares faces with 2 Sr, edges with 4 Ba, and corners with 2 Sr and 6 Ce.", "The formation energy is relative to bcc Ba, fcc Sr (ferromagnetic in r²SCAN, unlike the real metal; the moments lower that metal by about 8 meV per Sr atom), fcc Ce, ω-Zr (lower in r²SCAN than its usual form) and O₂ molecules.", "Learned potentials relaxed some other structures of this formula and put them higher, and DFT didn't calculate them, so one may still be lower. The nearest are in space groups P222 and F-43m, and are estimated to lie about 5 and 50 meV per atom higher.", "No moments survive from a start with parallel spins.", "The band gap is direct, at a point near k = (0.46, −0.46, 0.33). The conduction bands are as low at the zone-boundary point k = (0.5, 0, −0.5), to within 0.01 eV. Here k is in the reciprocal axes of the conventional cell."]}, "run_times": {"relaxation_and_ground_state": ["The learned potential PET-MAD, first guess at the structure, which DFT may not use (20 atoms): 13 s on 4 vCPUs (AMD EPYC).", "r²SCAN single point (20 atoms, 36 k-points, spin-polarised): 32 s on 4 vCPUs (Intel Xeon 6975P-C).", "r²SCAN single point (20 atoms, 108 k-points): 11 s on 16 vCPUs (Intel Xeon).", "r²SCAN relaxation (20 atoms, 36 k-points, 5 steps): 4 s on one H100 GPU.", "r²SCAN single point with band energies (20 atoms, 36 k-points, bands at 131 k-points): 27 s on 16 vCPUs (AMD EPYC).", "r²SCAN single point with band energies, 2 runs (20 atoms, 36 k-points): 25 s (bands at 30 k-points) and 80 s (bands at 91 k-points) on 4 vCPUs (Intel Xeon).", "Together these used 20 vCPU-minutes and 4 s of an H100."]}}